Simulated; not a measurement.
{"formula": "Ca(NH2)2", "space_group": "P2_1/c", "property": "lattice thermal conductivity", "of": {"temperature_K": 300}, "method": {"name": "the phonons' Boltzmann equation with three-phonon, four-phonon and isotope scattering, and wave-like tunnelling between branches, on forces from r²SCAN", "program": "The DFT code, phono3py 4.13 and FourPhonon 1.3, with our own scripts for the force constants", "known_error": "In our tests near 300 K, some in PBEsol, crystals that were too anharmonic for this method or had imaginary modes came out at 0.3 to 4 times the measured value."}, "notes": ["The crystal is taken as perfectly ordered, and any mixing of its elements on one kind of site, as in a solid solution, would usually lower the conductivity, and greatly if their masses differ widely.", "An element's sites are numbered in the order in which the structure lists them.", "Wavevectors q are in the reciprocal axes of the conventional cell.", "The remaining notes are on the crystal's structure and ground state.", "The gap in r²SCAN is typically 20 to 30% too narrow, by our tests."], "caution": "Some of these results are doubtful; see the notes after them.", "values": {"conductivity_W_per_m_K": null}, "structure": {"cell": {"a": 6.344, "b": 7.196, "c": 6.263, "beta": 110.01}, "sites": [["Ca", "4e", 0.2501, 0.122, 0.0024], ["N", "4e", 0.0045, 0.643, 0.2778], ["N", "4e", 0.4729, 0.1144, 0.7512], ["H", "4e", 0.0396, 0.5922, 0.1415], ["H", "4e", 0.1266, 0.7407, 0.3429], ["H", "4e", 0.3909, 0.6838, 0.7603], ["H", "4e", 0.4279, 0.0275, 0.6139]], "relaxed_in": "r²SCAN", "starting_structure": "a calculated one from the Materials Project"}, "ground_state": {"method": "r²SCAN", "program": "dft", "energy_above_hull_meV_per_atom": 0, "magnetic_order": "none"}, "notes_on_the_results": {"notes": ["The conductivity isn't settled, since the calculation gives its phonons a mean width of 99.2% of their frequencies, counting none as over 100%, which is too wide for the method, whose limit is 8%. That width may be the method's error, since the crystal has stiff bonds, with phonons up to 3485 cm⁻¹, and where such bonds swing, as in a molecular ion, this method can overstate four-phonon scattering. Without four-phonon scattering, whose calculated rates are unsure once they are so high, the mean width would be 6.3%. The fitted force constants give no imaginary phonon.", "The solution itself came to 3.34 W/(m K), as a mean over directions. That and the figures below may be far off, and count as no values. In our tests, crystals that were too anharmonic mostly came out at 0.4 to 0.9 times their measured conductivities, but CuI at 4 times. The force constants were fitted to the forces in 70 randomly displaced supercells, with Born charges found by perturbation theory with r²SCAN.", "By direction, the solution came to 2.86 W/(m K) along a, 3.70 along b and 3.16 along c, and its principal values are 2.70, 3.62 and 3.70. The lowest lies 25° from a.", "The heat capacity is 2.46 MJ/(m³ K). In displacements as large as classical thermal motion's, the cubic forces are 21% of the harmonic ones. The strongest bonds set that figure, which says little of a loosely held atom. Over all the modes, most of which carry little heat, the phonons' widths are on average 99.2% of their frequencies, and would be 6.3% without four-phonon scattering. Four-phonon collisions make 94% of the scattering of those that carry the heat.", "Half of the heat is carried by phonons below 46 cm⁻¹, and nine tenths below 106, in a spectrum that reaches 3485 and whose widest gap runs from 1567 to 3398. Half is carried by free paths of over 0.49 nm, in modes that hold 0.55% of the heat capacity. Half is carried by phonons that are faster than 3.9 km/s, and half by those that live longer than 0.13 ps. These medians follow whichever modes still carry the heat, so more scattering can raise them.", "By frequency, 27% of the heat is carried below 40 cm⁻¹, and from there, in steps of 20 cm⁻¹, the shares are 40, 18, 5, 2, 1, 2 and 1%, with 5% above 180. By branch, counted from the lowest at each wavevector, the first 6 carry 47, 35, 6, 2, 1 and 1%, and the other 78 together 9%.", "These are the 8 modes with the largest shares of the heat on this mesh of 175 wavevectors, each with its number of equivalent wavevectors, its frequency, speed and lifetime, and their joint share: branch 2 at q = (0, 1/5, 0), ×2, 43 cm⁻¹, 4.5 km/s, 0.80 ps, 9.4%; branch 1 at q = (0, 1/5, 0), ×2, 22 cm⁻¹, 2.6 km/s, 1.0 ps, 4.3%; branch 1 at q = (1/5, 1/5, 1/7), ×4, 41 cm⁻¹, 5.5 km/s, 0.17 ps, 4.2%; branch 1 at q = (0, 1/5, 1/7), ×4, 23 cm⁻¹, 4.3 km/s, 0.24 ps, 4.2%; branch 1 at q = (0, 0, 1/7), ×2, 27 cm⁻¹, 4.0 km/s, 0.45 ps, 3.3%; branch 1 at q = (1/5, 2/5, 0), ×4, 57 cm⁻¹, 5.5 km/s, 0.14 ps, 3.3%; branch 2 at q = (0, 1/5, 1/7), ×4, 38 cm⁻¹, 3.9 km/s, 0.21 ps, 3.1%; branch 1 at q = (1/5, 1/5, −1/7), ×4, 43 cm⁻¹, 5.1 km/s, 0.11 ps, 2.9%. The modes nearest Γ also stand for the longer waves that the mesh misses, so their shares, and those of the lowest frequencies, depend on the mesh. The four-phonon rates are sampled at random, so the lifetime and share of a mode that is scattered mostly that way can be far off.", "It would be 57% higher without four-phonon scattering, the same with one isotope of each element, and the same by relaxation times. Tunnelling between modes gives 98% of it, or 3.3 W/(m K), which is left out of the shares of the heat above. In grains of 100 nm, whose walls scatter every phonon, it is 3.34 W/(m K), or 100% as much. That includes 3.3 W/(m K) of tunnelling, which was calculated again with the walls' scattering added to the modes' widths. Of the heat in those grains, tunnelling aside, half is carried below 46 cm⁻¹ and nine tenths below 107, and the lowest three branches carry 88%. With tunnelling, the conductivity within such a grain is 2.86 W/(m K) along a, 3.70 along b and 3.16 along c. Tunnelling isn't calculated again for the mean values without four-phonon scattering and with one isotope of each element, but is held at 3.3 W/(m K).", "By the fitted force constants, the lowest optical mode at Γ is 63 cm⁻¹, with 65% of its kinetic energy on N (33% on N1 and 31% on N2) and 35% on H (11% on H1); and the lowest mode of the waves that double the cell, at q = (1/2, 0, 1/2), is 46 cm⁻¹, with 62% of its kinetic energy on Ca, 26% on N (15% on N2 and 11% on N1) and 12% on H. A mode can be low because its atoms are heavy, so these shares needn't show which atom is held most loosely.", "At 300 K its phonons are strongly damped. Heat then also shifts their frequencies, which is left out, and can change the value by a third or more. The widths and the four-phonon share may be too high, and the conductivity too low, since the crystal has stiff bonds, with phonons up to 3485 cm⁻¹, and where such bonds swing, as in a molecular ion, this method can overstate four-phonon scattering. Hydrogen's zero-point motion is large, and its effect on the force constants is left out. In our test, r²SCAN gave LiH 1.5 times its measured conductivity, and NaH 3 times a pressed pellet's.", "In its harmonic spectrum, by frozen waves, a mode at Γ or on the zone's boundary is too soft, beside the calculation's noise, to be sure of its frequency or that it's real."]}, "run_times": {"this_property": ["Drawing of randomly displaced supercells: 4 s on 4 vCPUs (Intel Xeon).", "r²SCAN single point, 74 runs: from 6 s (84 atoms, 4 k-points) to 17 s (140 atoms, 2×2×2 k-mesh) on 16 vCPUs (AMD EPYC), summing to 12 min.", "r²SCAN DFPT permittivity and Born charges with their ground state (28 atoms, 40 k-points, further k-points of its own for the field's response): 18 s on 16 vCPUs (AMD EPYC).", "phono3py and FourPhonon, phonon Boltzmann transport with three-phonon scattering and randomly sampled four-phonon processes, after a fit of force constants to given forces (28 atoms, 175 three-phonon q-points): 7.2 min on 16 vCPUs (AMD EPYC).", "Together these used 5.1 vCPU-hours."]}}